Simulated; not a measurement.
{"compound": "Hf2(hmds)2(NMe2)4Cl2", "formula": "C20H60Cl2Hf2N6Si4", "g_per_mol": 925.0, "ligands_with_charges_guessed_from_their_bond_lengths": {"hmds": "C[Si](C)(C)[N-][Si](C)(C)C, bound by 1 N", "NMe2": "C[N-]C, bound by 1 N", "Cl": "[Cl-], bound by 1 Cl to 2 metal atoms"}, "crystal": "The start is a measured structure (at 173 K, Yu et al., 2009, doi:10.1021/om900070k; COD 4069183). As it's used here, it's in C2/c and is made of molecules, with 2 C20H60Cl2Hf2N6Si4 in a primitive cell.", "method": "Plane-wave PAW DFT in VASP 6.6.1, at 520 eV, without spin–orbit coupling. rev-vdW-DF2 relaxed the crystal, with its cell and in its starting symmetry unless a mode at Γ proved clearly unstable, and the free molecule. r²SCAN-D4, r²SCAN+rVV10 and, in all but the dearest crystals, PBE0-D4 are single points on those structures. The compound is taken to stay this crystal and to evaporate whole: melting, other crystal forms, the loss of a ligand and decomposition weren't calculated, so a value doesn't show that it can be sublimed. Each molecule is in a cube that keeps it over 9 Å from its images, with a dipole correction. The crystal's k-mesh is 2×2×1 for its energies, in a primitive cell of 10.3×13.4×14.8 Å, and repeats over at least 10.5 Å for its relaxation. PBE0's exact exchange is cut off at 7 Å in both phases. No other size of molecule was tried in the vapour. Its vibrations weren't calculated, so it has no vapour pressure, and the crystal's stability is untested.", "known_errors": ["In a check against measurements, rev-vdW-DF2 met our marks for enthalpies and temperatures, but missed our mark for changes between like compounds. They're mostly halides, carbonyls, cyclopentadienyls and β-diketonates, with no amide or alkoxide. Some vibrations, single points and gases' shapes were redone after its first scores.", "On 69 measured crystals the enthalpy's mean error was 13% in rev-vdW-DF2, 13% in r²SCAN-D4, 19% in r²SCAN+rVV10 and 11% in PBE0-D4, with biases of +8%, +3%, +17% and +3%. Part of that is the measurements', as two of one compound differ by 13% on average, in the 39 that have several. In rev-vdW-DF2 the change between 92 like pairs was off by 14 kJ/mol (81% of its mean size), with the right sign in 40 of the 53 changes of 10 kJ/mol or more.", "On 29, the kelvins at which a measured pressure is reached were off by 8%, 12%, 8% and 12%, in that order of methods, and the pressures by a mean 1.0, 1.6, 1.0 and 1.7 powers of ten. For the 16 metal-organics, hypothetical packings included, log10 of the calculated pressure over the measured one averaged +1.2, +1.9, +0.1 and +2.4, and 9 M(acac)3's entropies of sublimation were 12 to 20% too high, which r²SCAN+rVV10's high enthalpies offset.", "Hypothetical packings were off by 24% in 25 enthalpies and 15% in 6 temperatures, in rev-vdW-DF2. The worst temperature, ZrBr4's, was off by -44%.", "A second DFT program, our DFT code, repeated 44 early crystals' static energies on the same structures. It differed by a mean 1.5% in r²SCAN+rVV10, but was always lower in rev-vdW-DF2: by 4 to 7% for compounds with carbon, and by up to 18% for halides.", "In small crystals, 680 eV (six tested) or finer grids (five) moved the static energies by 0.6% at most. Another 3 Å on the least vacuum and the mesh's least repeat (eleven) moved them by up to 0.3%, or 2% in SbI3. A larger cell for the vibrations moved six crystals' entropies by up to 1.6%, and their lowest optical modes by up to 7%, but in 39 whose first cell had forces of over 0.04 eV/Å it moved the entropy by up to 6%, and in 17 of those a low mode by 10 to 58%. ", "For a random 30 early molecules of over 35 atoms, a longer search of the gas's shapes, from another seed, gained at most 0.6 kJ/mol (0.3% of the static energy). "], "spin": {"net_unpaired_electrons": "0", "about": "No other spin of the crystal's own molecule was calculated. The monomer's spin was chosen separately."}, "sublimation": [{"change": "Hf2(hmds)2(NMe2)4Cl2, crystal → Hf2(hmds)2(NMe2)4Cl2, gas", "static_energy_kJ_per_mol": {"rev-vdW-DF2": 171.7, "r²SCAN-D4": 146.0, "r²SCAN+rVV10": 172.3, "PBE0-D4": 140.6, "range": "31.7 kJ/mol, 20% of their mean size"}, "enthalpy_at_298_K_kJ_per_mol_guessed_as_2RT_less": {"rev-vdW-DF2": 166.8, "r²SCAN-D4": 141.0, "r²SCAN+rVV10": 167.3, "PBE0-D4": 135.7, "range": "31.6 kJ/mol, 21% of their mean size"}}, {"change": "1/2 Hf2(hmds)2(NMe2)4Cl2, crystal → HfC10ClH30N3Si2 (the monomer), gas", "static_energy_kJ_per_mol": {"rev-vdW-DF2": 121.3, "r²SCAN-D4": 107.3, "r²SCAN+rVV10": 125.1, "PBE0-D4": 102.4, "range": "22.7 kJ/mol, 20% of their mean size"}, "enthalpy_at_298_K_kJ_per_mol_guessed_as_2RT_less": {"rev-vdW-DF2": 116.3, "r²SCAN-D4": 102.3, "r²SCAN+rVV10": 120.1, "PBE0-D4": 97.5, "range": "22.6 kJ/mol, 21% of their mean size"}}], "parts_of_the_first_static_energy_kJ_per_mol": {"parting_the_rigid_molecules_in_rev-vdW-DF2": 182.1, "their_relaxing_in_the_gas_in_rev-vdW-DF2": -10.4, "the_D4_term_of_r²SCAN-D4": 111.3, "the_D4_term_of_PBE0-D4": 172.0}, "in_rev-vdW-DF2": {"mean_bonds_Å": {"measured": {"Hf–Cl": 2.65, "Hf–N": 2.039}, "relaxed_crystal": {"Hf–Cl": 2.655, "Hf–N": 2.039}, "gas": {"Hf–Cl": 2.642, "Hf–N": 2.04}}, "crystal": {"density_g_per_cm3": 1.679, "short_contacts_between_molecules_Å": {"C···H": 2.79, "H···H": 2.23, "C···C": 3.67}, "space_group": "C2/c", "hall_symbol": "-C 2yc", "cell_Å_and_degrees": [24.824, 10.282, 14.787, 90.0, 104.113, 90.0], "fractional_sites": "Hf 0.6661 0.2179 0.4997; Cl 0.7333 0.2193 0.3896; Si 0.6031 0.2819 0.6737; Si 0.6389 0.5005 0.5589; N 0.5999 0.2065 0.3876; N 0.6635 0.0323 0.5456; N 0.6310 0.3355 0.5820; C 0.5455 0.2659 0.3778; C 0.6010 0.1320 0.3041; C 0.7042 0.9742 0.6234; C 0.6219 0.9350 0.5055; C 0.5690 0.4176 0.7255; C 0.5474 0.1561 0.6319; C 0.6601 0.2148 0.7704; C 0.5708 0.5897 0.5217; C 0.6862 0.5875 0.6591; C 0.6736 0.5096 0.4585; H 0.5358 0.3357 0.3187; H 0.5437 0.3175 0.4419; H 0.5123 0.1909 0.3637; H 0.5667 0.0598 0.2886; H 0.6404 0.0787 0.3123; H 0.5958 0.1957 0.2418; H 0.6840 0.9372 0.6775; H 0.7366 0.0440 0.6562; H 0.7249 0.8898 0.5994; H 0.6414 0.8512 0.4782; H 0.5893 0.9758 0.4486; H 0.6019 0.8953 0.5592; H 0.5577 0.3799 0.7884; H 0.5304 0.4517 0.6774; H 0.5962 0.5024 0.7472; H 0.5150 0.1937 0.5728; H 0.5272 0.1316 0.6886; H 0.5638 0.0655 0.6093; H 0.6801 0.1290 0.7483; H 0.6439 0.1861 0.8306; H 0.6927 0.2888 0.7941; H 0.5776 0.6840 0.4907; H 0.5523 0.6097 0.5808; H 0.5403 0.5350 0.4688; H 0.6702 0.5919 0.7221; H 0.6933 0.6885 0.6396; H 0.7269 0.5381 0.6774; H 0.7181 0.4848 0.4797; H 0.6713 0.6117 0.4346; H 0.6537 0.4515 0.3965"}, "gas": {"Hf2(hmds)2(NMe2)4Cl2": {"search": "The learned potential OrbMol-v2 relaxed 40 shaken starts, with any groups turned, and no other isomer tried. DFT relaxed the shape that it has in the crystal's start, and the potential's lowest. The first ended lower, by 0.5 kJ/mol.", "ligand_atoms_at_bonding_distance": "Hf has 2 Cl and 3 N (×2)", "dipole_D": 0.0, "structure_Å": "Hf 1.825 -1.022 0.021; Hf -1.825 1.022 -0.021; Cl 0.690 1.119 0.936; Cl -0.690 -1.119 -0.936; Si 2.727 -3.644 -1.932; Si -2.727 3.644 1.932; Si 2.415 -0.811 -3.072; Si -2.415 0.811 3.072; N 3.627 -0.304 0.644; N 1.498 -2.433 1.442; N -3.627 0.304 -0.644; N -1.498 2.433 -1.442; N 2.436 -1.925 -1.720; N -2.436 1.925 1.720; C 4.907 -0.464 -0.035; C 3.803 0.499 1.850; C 0.445 -3.444 1.395; C 2.312 -2.629 2.637; C -4.907 0.464 0.035; C -3.803 -0.499 -1.850; C -0.445 3.444 -1.395; C -2.312 2.629 -2.637; C 3.800 -4.011 -3.441; C 3.654 -4.343 -0.453; C 1.098 -4.557 -2.175; C -3.800 4.011 3.441; C -3.654 4.343 0.453; C -1.098 4.557 2.175; C 4.098 -0.583 -3.889; C 1.148 -1.308 -4.371; C 1.931 0.898 -2.416; C -4.098 0.583 3.889; C -1.148 1.308 4.371; C -1.931 -0.898 2.416; H 5.324 0.516 -0.351; H 4.798 -1.101 -0.921; H 5.655 -0.929 0.640; H 4.573 0.050 2.510; H 2.869 0.580 2.424; H 4.139 1.527 1.606; H 0.876 -4.464 1.321; H -0.225 -3.288 0.540; H -0.171 -3.415 2.315; H 1.702 -2.502 3.555; H 3.146 -1.919 2.670; H 2.735 -3.654 2.669; H -5.324 -0.516 0.351; H -4.798 1.101 0.921; H -5.655 0.929 -0.640; H -4.573 -0.050 -2.510; H -2.869 -0.580 -2.424; H -4.139 -1.527 -1.606; H -0.876 4.464 -1.321; H 0.225 3.288 -0.540; H 0.171 3.415 -2.315; H -1.702 2.502 -3.555; H -3.146 1.919 -2.670; H -2.735 3.654 -2.669; H 3.920 -5.105 -3.522; H 4.807 -3.576 -3.347; H 3.362 -3.660 -4.388; H 4.594 -3.792 -0.283; H 3.914 -5.399 -0.635; H 3.065 -4.290 0.473; H 0.417 -4.425 -1.321; H 1.272 -5.639 -2.303; H 0.576 -4.190 -3.074; H -3.920 5.105 3.522; H -4.807 3.576 3.347; H -3.362 3.660 4.388; H -4.594 3.792 0.283; H -3.914 5.399 0.635; H -3.065 4.290 -0.473; H -0.417 4.425 1.321; H -1.272 5.639 2.303; H -0.576 4.190 3.074; H 4.017 0.200 -4.662; H 4.468 -1.494 -4.377; H 4.857 -0.253 -3.162; H 1.398 -2.269 -4.848; H 1.088 -0.547 -5.167; H 0.150 -1.405 -3.915; H 0.864 0.994 -2.160; H 2.126 1.618 -3.230; H 2.535 1.248 -1.558; H -4.017 -0.200 4.662; H -4.468 1.494 4.377; H -4.857 0.253 3.162; H -1.398 2.269 4.848; H -1.088 0.547 5.167; H -0.150 1.405 3.915; H -0.864 -0.994 2.160; H -2.126 -1.618 3.230; H -2.535 -1.248 1.558"}, "HfC10ClH30N3Si2 (the monomer)": {"search": "The learned potential OrbMol-v2 relaxed 40 shaken starts, with its groups turned and its ligands swung about the metal. DFT relaxed the shape that it has in the crystal's start, and the potential's lowest. They ended within 0.3 kJ/mol.", "net_unpaired_electrons": 0, "ligand_atoms_at_bonding_distance": "Hf has 1 Cl and 3 N", "dipole_D": 2.52, "structure_Å": "Hf 0.757 0.163 -0.178; Cl 2.174 1.171 1.466; Si -1.945 -1.755 0.513; Si -2.045 1.294 0.850; N 0.775 1.058 -1.979; N 1.662 -1.597 -0.560; N -1.195 -0.168 0.366; C -0.291 1.387 -2.907; C 2.085 1.505 -2.440; C 2.075 -2.415 0.573; C 2.074 -2.174 -1.827; C -3.831 -1.685 0.496; C -1.465 -2.864 -0.928; C -1.430 -2.552 2.139; C -3.540 1.658 -0.238; C -2.566 1.215 2.656; C -0.899 2.787 0.664; H -0.385 2.483 -3.052; H -1.253 1.004 -2.536; H -0.106 0.939 -3.904; H 2.355 1.037 -3.407; H 2.870 1.239 -1.710; H 2.118 2.605 -2.574; H 1.603 -3.419 0.549; H 1.801 -1.937 1.529; H 3.174 -2.558 0.585; H 3.176 -2.290 -1.877; H 1.752 -1.536 -2.663; H 1.634 -3.181 -1.978; H -4.208 -2.710 0.653; H -4.221 -1.337 -0.472; H -4.263 -1.055 1.288; H -1.659 -2.364 -1.892; H -2.066 -3.788 -0.905; H -0.403 -3.146 -0.904; H -0.338 -2.674 2.213; H -1.885 -3.550 2.248; H -1.754 -1.939 2.996; H -3.923 2.666 -0.005; H -4.365 0.948 -0.093; H -3.268 1.647 -1.306; H -3.266 0.390 2.858; H -3.061 2.152 2.959; H -1.685 1.075 3.303; H -0.072 2.804 1.388; H -1.516 3.682 0.852; H -0.475 2.906 -0.348"}}}, "run_times": ["r²SCAN single point on a molecule, to choose its spin, in VASP (94 atoms): 143 s on 32 vCPUs (AMD EPYC).", "rev-vdW-DF2 relaxation of a crystal and its cell in VASP (188 atoms): 2,049 s on 16 vCPUs (AMD EPYC).", "single points on a crystal, up to r²SCAN+rVV10, in VASP (188 atoms): 2,145 s on 16 vCPUs (AMD EPYC).", "single points on a crystal, up to PBE0, in VASP (188 atoms): 16,770 s on 32 vCPUs (Intel Xeon).", "rev-vdW-DF2 single point on a molecule in its crystal's shape, in VASP (94 atoms): 197 s on 32 vCPUs (AMD EPYC).", "a search of a molecule's shapes, with the learned potential OrbMol-v2, 3 runs (47 to 94 atoms): 174 to 565 s each on 8 vCPUs (AMD EPYC, Intel Xeon).", "rev-vdW-DF2 relaxation of a molecule in VASP, 2 runs (94 atoms): 1,915 to 2,050 s each on 32 vCPUs (AMD EPYC).", "single points on a molecule, up to r²SCAN+rVV10, in VASP (94 atoms): 664 s on 32 vCPUs (AMD EPYC).", "single points on a molecule, up to PBE0, in VASP (94 atoms): 829 s on 32 vCPUs (AMD EPYC).", "r²SCAN single point on a molecule, to choose its spin, in VASP (47 atoms): 72 s on 16 vCPUs (AMD EPYC).", "rev-vdW-DF2 relaxation of a molecule in VASP, 2 runs (47 atoms): 858 to 1,444 s each on 16 vCPUs (AMD EPYC, Intel Xeon).", "single points on a molecule, up to r²SCAN+rVV10, in VASP (47 atoms): 428 s on 16 vCPUs (AMD EPYC).", "single points on a molecule, up to PBE0, in VASP (47 atoms): 700 s on 16 vCPUs (AMD EPYC)."]}